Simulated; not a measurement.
{"formula": "AgTaO3", "space_group": "R-3c", "property": "point defect", "of": {"defect": "C on O's site"}, "method": {"name": "HSE06 supercell at one k-point, with the atoms held where r²SCAN left them after a search in PBEsol, and corrected for its size", "program": "VASP 6.6.1, with our DFT code for the band gap and the permittivities, and pydefect 0.10.1 for the correction"}, "notes": ["In such a compound of Ta, HSE06's gap may be too wide as well as too narrow, and the levels' depths err with it.", "The remaining notes are on the crystal's structure and ground state.", "r²SCAN puts Cu's and Ag's filled d levels too high, so such a compound's gap is typically 0.8 to 1.5 eV too narrow, and can close."], "caution": "Some of these results are doubtful; see the notes after them.", "values": {"host_band_gap_eV": 3.37, "stable_charges": null, "transition_levels": [{"charges": "+4/-2", "above_valence_band_eV": null, "below_conduction_band_eV": null}]}, "structure": {"cell": {"a": 5.522, "c": 13.763}, "sites": [["Ag", "6a", 0, 0, 0.25], ["Ta", "6b", 0, 0, 0], ["O", "18e", 0.442, 0, 0.25]], "relaxed_in": "r²SCAN", "starting_structure": "a calculated one from the Materials Project"}, "ground_state": {"method": "r²SCAN", "program": "our DFT code", "energy_above_hull_meV_per_atom": 0, "magnetic_order": "none"}, "notes_on_the_results": {"notes": ["Charges from +4 to −2 were calculated, in a supercell of 60 atoms whose images lie 9.6 Å apart. There, at one mean-value k-point, away from Γ, VASP relaxed 25 defect structures with PBEsol, and then, with r²SCAN, the best at each charge that the defect held. A relaxation stops, often at its first step in the second functional, once it is predicted to gain under 4 meV more in the first or 8 meV in the second, and that gain is counted. One that runs out of steps may have up to 50 meV left. The size correction (after Kumagai and Oba) uses a static permittivity taken as over 200. In our DFT code's perturbation theory with r²SCAN a polar vibration is too near zero in frequency to fix the permittivity, and that vibration is taken as real and very soft.", "VASP then ran HSE06 on six of the defect's structures and on the perfect cell, with the atoms held. Those are the states that were stable in r²SCAN or might become so, and the hybrid hasn't tested any other charge. The valence-band top is the perfect cell's highest level, moved by r²SCAN's step from its k-point to the true top, and the gap of 3.4 eV is HSE06's by our DFT code. These values leave out spin–orbit coupling, which narrows the ground state's gap by 0.06 eV.", "As the Fermi level rises through the gap, the defect's charge seems to go from +4 to −2. (+4/−2) isn't settled: at a charge of +3, the search for a trapped electron found only one that has at most a quarter of its orbital on any one atom, and whose depth this method can't give. Such a carrier can still be a small polaron that one atom shares with its neighbours. By r²SCAN or r²SCAN+rVV10, with the self-interaction taken out, most that we examined had over two thirds of their orbital on seven atoms. Whatever that state's energy, the charges +4 and +2 cross 2.99 eV above the valence-band top and 0.38 eV below the conduction-band bottom. The charge of −2 may not be stable at all, since the state at a charge of +3 may lie lower.", "Counting from the valence-band top, the study from r²SCAN's energies, in the same gap, has (+4/−2) unsettled at 2.44 eV.", "At a charge of −2, it has 2 Ta at 1.98 Å and 1 Ag at 2.28 Å, where O had 2 Ta at 1.99 Å and 1 Ag at 2.44 Å. At a charge of +4, it has 2 O at 1.33 Å, where O had 2 Ta at 1.99 Å (of which 2 Ta are now 2.78 to 3.58 Å away), and lies 2.0 Å off the site, and one Ag atom has moved 0.8 Å towards the defect's site.", "At a charge of +4, HSE06 leaves a force of 1.2 eV/Å, net of any in the perfect cell, on an atom, so that state might gain up to some tenths of an eV by relaxing.", "These further numbers aren't settled. By HSE06's own states, at +4, +2, +1, 0, −1 and −2, (+4/−2) lies 0.89 eV below the conduction-band bottom.", "No charge more positive than +4 was calculated, though it may reach one, so a level may be missing. At a charge of +4 it has moved so far that it is really an interstitial beside a vacancy. Only the nearest neighbours are listed, so longer bonds may be left out."], "on_the_method": {"known_error": "Only two deep acceptors' levels were checked, which were 0.06 and 0.13 eV deeper than measured."}}, "run_times": {"this_property": ["Our DFT code, HSE06 single point with band energies (10 atoms, 4×4×4 k-mesh, bands at 2 k-points): 22 s on 16 vCPUs (AMD EPYC).", "Our DFT code, r²SCAN single point with band energies (10 atoms, 196 k-points, bands at 4 k-points): 9 s on 4 vCPUs (AMD EPYC).", "Our DFT code, r²SCAN DFPT Γ-point phonons, permittivity and Born charges with their ground state (10 atoms, 5×5×5 k-mesh, further k-points of its own for the field's response): 20 s on 16 vCPUs (AMD EPYC).", "Our DFT code, r²SCAN DFPT Γ-point phonons with their ground state (10 atoms, 8×8×8 k-mesh): 35 s on 16 vCPUs (AMD EPYC).", "pydefect, finite-size charge corrections, 35 runs: 2 to 3 s each on 4 vCPUs, summing to 78 s.", "Its runs, timed or not, include those on the perfect crystal, and the semilocal search for the defect's structures."]}}